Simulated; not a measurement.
{"series": "Crystals of M2(dmae)2(Me)4 (dmae is CN(C)CC[O-]; Me is [CH3-])", "what_changes": "the metal M, or the crystal's form", "about": "These values are gathered from the members' own records, and the series may have further members that aren't given here. A pair of members is compared in the methods that have both. The methods disagree on it if two put it in opposite orders, each by more than any stated margin, and it's otherwise too close to tell if one is within that margin. Signs are counted likewise. A percentage is null where the mean size is within the margin. Agreement between methods doesn't show that they're right.", "quantities": [{"quantity": "the static energy of sublimation, in kJ/mol", "methods_and_checks": ["Plane-wave PAW DFT in VASP 6.6.1, at 520 eV, without spin–orbit coupling. rev-vdW-DF2 relaxed the crystal, with its cell and in its starting symmetry unless a mode at Γ proved clearly unstable, and the free molecule. r²SCAN-D4, r²SCAN+rVV10 and, in all but the dearest crystals, PBE0-D4 are single points on those structures. The compound is taken to stay this crystal and to evaporate whole: melting, other crystal forms, the loss of a ligand and decomposition weren't calculated, so a value doesn't show that it can be sublimed. In a check against measurements, rev-vdW-DF2 met our marks for enthalpies and temperatures, but missed our mark for changes between like compounds. They're mostly halides, carbonyls, cyclopentadienyls and β-diketonates, with no amide or alkoxide. Some vibrations, single points and gases' shapes were redone after its first scores. On 69 measured crystals the enthalpy's mean error was 13% in rev-vdW-DF2, 13% in r²SCAN-D4, 19% in r²SCAN+rVV10 and 11% in PBE0-D4, with biases of +8%, +3%, +17% and +3%. Part of that is the measurements', as two of one compound differ by 13% on average, in the 39 that have several. In rev-vdW-DF2 the change between 92 like pairs was off by 14 kJ/mol (81% of its mean size), with the right sign in 40 of the 53 changes of 10 kJ/mol or more. On 29, the kelvins at which a measured pressure is reached were off by 8%, 12%, 8% and 12%, in that order of methods, and the pressures by a mean 1.0, 1.6, 1.0 and 1.7 powers of ten. For the 16 metal-organics, hypothetical packings included, log10 of the calculated pressure over the measured one averaged +1.2, +1.9, +0.1 and +2.4, and 9 M(acac)3's entropies of sublimation were 12 to 20% too high, which r²SCAN+rVV10's high enthalpies offset. Hypothetical packings were off by 24% in 25 enthalpies and 15% in 6 temperatures, in rev-vdW-DF2. The worst temperature, ZrBr4's, was off by -44%."], "members": [{"member": "Al2(dmae)2(Me)4 in Pccn, hypothetical, packed as its analogue in COD 4339026", "rev-vdW-DF2": 123.7, "r²SCAN-D4": 112.0, "r²SCAN+rVV10": 126.5, "PBE0-D4": 105.1}, {"member": "Ga2(dmae)2(Me)4 in Pccn, hypothetical, packed as its analogue in COD 4339026", "rev-vdW-DF2": 115.3, "r²SCAN-D4": 109.4, "r²SCAN+rVV10": 120.8, "PBE0-D4": 105.9}, {"member": "In2(dmae)2(Me)4 in Pccn, COD 4339026", "rev-vdW-DF2": 120.4, "r²SCAN-D4": 112.1, "r²SCAN+rVV10": 127.3, "PBE0-D4": 107.4}], "agreement": {"margin": 2.0, "all methods": {"on_each_member's_sign": {"agree": 3, "disagree": 0}, "on_each_pair's_order": {"agree": 0, "disagree": 1, "too_close_to_tell": 2}}, "r²SCAN-D4 against rev-vdW-DF2": {"on_each_member's_sign": {"agree": 3, "disagree": 0}, "on_each_pair's_order": {"agree": 2, "disagree": 0, "too_close_to_tell": 1}, "mean_difference": -8.63, "mean_absolute_difference_as_percent_of_the_mean_size": 7.2, "mean_absolute_difference_in_changes_between_members_as_percent_of_their_mean_size": 69.0}, "r²SCAN+rVV10 against rev-vdW-DF2": {"on_each_member's_sign": {"agree": 3, "disagree": 0}, "on_each_pair's_order": {"agree": 2, "disagree": 0, "too_close_to_tell": 1}, "mean_difference": 5.07, "mean_absolute_difference_as_percent_of_the_mean_size": 4.2, "mean_absolute_difference_in_changes_between_members_as_percent_of_their_mean_size": 48.8}, "PBE0-D4 against rev-vdW-DF2": {"on_each_member's_sign": {"agree": 3, "disagree": 0}, "on_each_pair's_order": {"agree": 0, "disagree": 1, "too_close_to_tell": 2}, "mean_difference": -13.7, "mean_absolute_difference_as_percent_of_the_mean_size": 11.4, "mean_absolute_difference_in_changes_between_members_as_percent_of_their_mean_size": 109.5}}}, {"quantity": "the temperature at which the crystal's vapour pressure is 133 Pa, in K", "methods_and_checks": ["Plane-wave PAW DFT in VASP 6.6.1, at 520 eV, without spin–orbit coupling. rev-vdW-DF2 relaxed the crystal, with its cell and in its starting symmetry unless a mode at Γ proved clearly unstable, and the free molecule. r²SCAN-D4, r²SCAN+rVV10 and, in all but the dearest crystals, PBE0-D4 are single points on those structures. The compound is taken to stay this crystal and to evaporate whole: melting, other crystal forms, the loss of a ligand and decomposition weren't calculated, so a value doesn't show that it can be sublimed. Every method shares rev-vdW-DF2's harmonic vibrations. The crystal has no thermal expansion or disorder, which overstates the entropy of sublimation and the pressure. The gas is ideal, with one conformer and any mirror image. Above its melting point the real pressure is the liquid's, which is lower. In a check against measurements, rev-vdW-DF2 met our marks for enthalpies and temperatures, but missed our mark for changes between like compounds. They're mostly halides, carbonyls, cyclopentadienyls and β-diketonates, with no amide or alkoxide. Some vibrations, single points and gases' shapes were redone after its first scores. On 69 measured crystals the enthalpy's mean error was 13% in rev-vdW-DF2, 13% in r²SCAN-D4, 19% in r²SCAN+rVV10 and 11% in PBE0-D4, with biases of +8%, +3%, +17% and +3%. Part of that is the measurements', as two of one compound differ by 13% on average, in the 39 that have several. In rev-vdW-DF2 the change between 92 like pairs was off by 14 kJ/mol (81% of its mean size), with the right sign in 40 of the 53 changes of 10 kJ/mol or more. On 29, the kelvins at which a measured pressure is reached were off by 8%, 12%, 8% and 12%, in that order of methods, and the pressures by a mean 1.0, 1.6, 1.0 and 1.7 powers of ten. For the 16 metal-organics, hypothetical packings included, log10 of the calculated pressure over the measured one averaged +1.2, +1.9, +0.1 and +2.4, and 9 M(acac)3's entropies of sublimation were 12 to 20% too high, which r²SCAN+rVV10's high enthalpies offset. Hypothetical packings were off by 24% in 25 enthalpies and 15% in 6 temperatures, in rev-vdW-DF2. The worst temperature, ZrBr4's, was off by -44%."], "members": [{"member": "Al2(dmae)2(Me)4 in Pccn, hypothetical, packed as its analogue in COD 4339026", "rev-vdW-DF2": 408.0, "r²SCAN-D4": 367.0, "r²SCAN+rVV10": 418.0, "PBE0-D4": 344.0}, {"member": "Ga2(dmae)2(Me)4 in Pccn, hypothetical, packed as its analogue in COD 4339026", "rev-vdW-DF2": 370.0, "r²SCAN-D4": 355.0, "r²SCAN+rVV10": 392.0, "PBE0-D4": 343.0}, {"member": "In2(dmae)2(Me)4 in Pccn, COD 4339026", "rev-vdW-DF2": 382.0, "r²SCAN-D4": 354.0, "r²SCAN+rVV10": 405.0, "PBE0-D4": 339.0}], "agreement": {"margin": 5.0, "all methods": {"on_each_member's_sign": {"agree": 3, "disagree": 0}, "on_each_pair's_order": {"agree": 0, "disagree": 0, "too_close_to_tell": 3}}, "r²SCAN-D4 against rev-vdW-DF2": {"on_each_member's_sign": {"agree": 3, "disagree": 0}, "on_each_pair's_order": {"agree": 2, "disagree": 0, "too_close_to_tell": 1}, "mean_difference": -28.0, "mean_absolute_difference_as_percent_of_the_mean_size": 7.2, "mean_absolute_difference_in_changes_between_members_as_percent_of_their_mean_size": 68.4}, "r²SCAN+rVV10 against rev-vdW-DF2": {"on_each_member's_sign": {"agree": 3, "disagree": 0}, "on_each_pair's_order": {"agree": 3, "disagree": 0}, "mean_difference": 18.3, "mean_absolute_difference_as_percent_of_the_mean_size": 4.7, "mean_absolute_difference_in_changes_between_members_as_percent_of_their_mean_size": 34.2}, "PBE0-D4 against rev-vdW-DF2": {"on_each_member's_sign": {"agree": 3, "disagree": 0}, "on_each_pair's_order": {"agree": 0, "disagree": 0, "too_close_to_tell": 3}, "mean_difference": -44.7, "mean_absolute_difference_as_percent_of_the_mean_size": 11.6, "mean_absolute_difference_in_changes_between_members_as_percent_of_their_mean_size": 97.4}}}]}